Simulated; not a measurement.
{"formula": "Ag2SbS3", "space_group": "Imm2", "property": "Bader charges", "method": {"name": "r²SCAN+rVV10, with Bader's analysis of the density", "program": "our DFT code", "known_error": "In our tests on over 100 crystals, our DFT code's and VASP's mean charges of an element differed by 0.01 e in the median, and by about 0.3 e at most, in perchlorates, where our DFT code's match a calculation with all the electrons."}, "notes": ["A Bader charge is not an oxidation state: in a salt it's usually smaller, and in an alloy it also counts how the atoms share the space.", "Our own script averages the atoms' charges, and gives any maximum of the density on a bond between two like atoms of a non-metal or metalloid to those atoms.", "Electrons between the atoms, as in an electride, count as an atom's unless the density has a maximum there.", "The values leave out spin–orbit coupling."], "values": {"mean_charges_e": {"Ag": 0.45, "Sb": 1.37, "S": -0.76}, "mean_basin_volumes_Å3": {"Ag": 20.9, "Sb": 21.0, "S": 24.8}}, "structure": {"cell": {"a": 4.773, "b": 12.04, "c": 4.78}, "sites": [["Ag", "4d", 0, 0.3287, 0], ["Sb", "2a", 0, 0, 0.0155], ["S", "2b", 0, 0.5, 0.338], ["S", "4d", 0, 0.1579, 0.3245]], "relaxed_in": "r²SCAN+rVV10", "starting_structure": "a calculated one from the Alexandria database"}, "ground_state": {"method": "r²SCAN+rVV10", "program": "our DFT code", "energy_above_hull_meV_per_atom": 61, "magnetic_order": "none"}, "run_times": {"this_property": ["Our DFT code, r²SCAN+rVV10 single point with Bader charges (6 atoms, 768 k-points): 44 s on 4 vCPUs (AMD EPYC)."]}}